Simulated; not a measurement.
{"material": "amorphous SiO₂/largely crystalline HfO₂ with an oxide layer of 75% Al and 25% Hg", "family": "dipole layers between amorphous silica and largely crystalline hafnia", "design": {"dopant": "Al", "codopant": "Hg", "share": 25}, "added_cations_1e14_per_cm2": {"Al": 5.44, "Hg": 1.81}, "method": "Learned potentials made this structure. NEP89 quenched the two films, and PET-MAD relaxed them, and then, with every mass set to 25 u, melted the middle of the stack at 5000 K, held it at 3200 K for 4.5 ps, cooled it to 1400 K in 9 ps and then to 100 K, and relaxed it. r²SCAN at 500 eV (PAW, Γ point, dipole correction) then relaxed it for up to 12 steps, towards 0.12 eV/Å. Atoms tagged 0 stayed where the potentials put them, and those tagged 2 moved as one body. The undoped stacks' and crystalline oxides' values were calculated beforehand in the DFT code, with the same PAW files. A threshold shift is the vacuum step of a blank, which is the same stack with a layer of HfO₂, less this stack's.", "check_against_measurements": "This method missed its check: for six elements, differences between mean shifts were 0.32 V off, where 0.25 was allowed and predicting no change gives 0.44. That supports a large change's direction, and not its size. The other quantities are unchecked. Measured with Al alone, in other stacks: +40 mV for each 10¹⁴/cm² (Suarez-Segovia et al., IEEE Electron Device Letters), and +0.12 V for 0.56 nm of its oxide (Zheng et al., IEEE Transactions on Electron Devices, 2022). No measured shift was compared for Hg.", "limits": "There is no silicon channel, gate metal or fixed charge, and the layer was put at the interface by hand. The potentials have no explicit long-range electrostatics. PET-MAD's energies favour large dipoles more than r²SCAN's do, so it probably exaggerates differences between layers. The slab's free faces can set its gap. The melt's height is fixed by an assumed volume for each oxide, which the added thickness mostly repeats.", "note": "This is one small glass. Its step scatters from glass to glass by 0.6 to 1.2 V, depending on the layer, so only the mean of many is a prediction. A state's shares are as the DFT code divides it among the atoms, and another division would give other shares.", "zero_of_the_shifts": "The blank only adds HfO₂ to HfO₂, which should shift nothing, yet its vacuum step lies 0.26 ± 0.05 V from that of the stack with no layer, for an unknown cause. So the zero of these shifts is unsure by about that much, and those from the blank were mostly more negative than the measured ones.", "threshold_shift_of_all_cells_V": {"mean": -0.363, "standard_error": 0.088, "cells": 101, "mean_from_the_stack_with_no_layer": -0.082}, "r2SCAN": {"vacuum_step_hafnia_less_silica_eV": 0.965, "slab_gap_eV": 1.274, "highest_filled_state_shares": {"O": 0.95, "Si": 0.0, "Hf": 0.05, "Al": 0.0, "Hg": 0.0}, "lowest_empty_state_shares": {"O": 0.44, "Si": 0.04, "Hf": 0.0, "Al": 0.0, "Hg": 0.52}, "threshold_shift_V": -1.419, "largest_force_left_eV_per_angstrom": 0.75, "dopants": {"Al": {"effective_coordination_number": 3.9, "oxygen_bond_angstrom": 1.769, "share_of_its_oxygens_on_Si": 0.35, "share_of_its_oxygens_on_Hf": 0.65}, "Hg": {"effective_coordination_number": 2.44, "oxygen_bond_angstrom": 2.117, "share_of_its_oxygens_on_Si": 1.0, "share_of_its_oxygens_on_Hf": 0.2}}, "Si_O_Si_bridges": 38, "oxygens_on_one_Si": 19, "O_O_bonds": 0}, "structure_from_the_learned_potentials": {"cell_angstrom": [10.5, 10.5, 29.0], "elements": "O O Si Si Si O O O Si O O Si O O Si O Si O Si Si O O O O O Si O Si O O O O Si O Si Si O O Si O O O O Si O O O O O O Si O O Si O O O O O O Si O Si O Si Si O O O Si Si O O O O O O O Hf O O Hf O Hf O Hf Hf O Hf O Hf Hf O O Hf O O O Hf O O O O O O Hf O O Hf O O Hf O O Hf O Hf O Hf O Hf Hf Hf O Hf O Hf O O O Hf O O O O O O O O O Hf O O Hf Al Al O O Al O O Al O O O Hg O O O O Hg Al Al", "tags": "1110001110011001101110100001111000000010001001111010111100111110101110002211112111212211122112112221222112211121111121111221221112121211221111121111111111111111111", "positions_angstrom": [[4.827, 2.644, 10.687], [0.203, 1.087, 9.858], [0.385, 5.901, 11.02], [5.177, 0.056, 6.985], [10.236, 8.836, 7.37], [8.065, 0.122, 8.684], [1.639, 2.725, 13.184], [2.616, 0.05, 10.658], [9.795, 10.437, 16.96], [1.141, 4.42, 7.764], [4.697, 5.555, 5.804], [1.078, 4.238, 13.229], [9.245, 1.574, 13.188], [2.021, 5.082, 5.399], [1.091, 3.98, 6.198], [0.315, 7.169, 11.971], [4.898, 8.392, 13.457], [6.965, 6.523, 6.947], [9.612, 10.407, 9.836], [3.529, 3.696, 10.704], [1.041, 6.263, 9.546], [5.476, 10.496, 8.548], [8.035, 6.88, 9.288], [4.266, 1.364, 6.585], [8.49, 2.088, 6.955], [3.159, 6.142, 5.93], [2.283, 10.496, 5.614], [6.567, 10.195, 9.703], [9.771, 6.743, 14.707], [8.775, 10.136, 11.101], [4.181, 4.614, 11.918], [9.384, 10.019, 6.575], [2.674, 8.983, 6.128], [4.204, 9.258, 6.705], [2.622, 1.268, 6.598], [8.585, 3.684, 6.611], [8.774, 4.814, 7.792], [2.877, 6.382, 7.517], [1.868, 1.192, 9.782], [6.706, 0.15, 6.378], [2.934, 7.616, 5.246], [1.292, 8.655, 6.959], [4.517, 8.157, 14.998], [8.154, 0.487, 7.106], [1.854, 2.555, 6.019], [6.709, 8.786, 10.375], [3.22, 4.75, 9.488], [6.246, 9.125, 13.096], [1.356, 4.762, 11.648], [9.471, 7.399, 7.178], [2.437, 1.77, 14.256], [7.084, 4.106, 6.02], [6.467, 5.724, 11.022], [6.087, 2.094, 11.636], [3.35, 0.888, 13.199], [4.867, 6.734, 13.033], [10.009, 3.853, 5.765], [5.543, 4.683, 8.168], [3.648, 8.931, 12.501], [9.306, 5.353, 10.799], [7.985, 6.321, 10.803], [7.169, 4.58, 17.234], [2.652, 10.204, 12.3], [2.164, 1.002, 8.158], [5.561, 5.392, 12.4], [2.068, 5.464, 8.58], [0.474, 3.702, 15.61], [2.328, 2.616, 10.371], [3.168, 2.671, 15.393], [8.352, 6.4, 7.81], [6.032, 5.204, 6.694], [10.206, 9.215, 8.951], [9.267, 3.372, 22.11], [1.761, 10.233, 21.491], [2.088, 3.107, 17.905], [7.495, 4.562, 20.104], [9.001, 9.135, 13.425], [8.155, 3.297, 15.208], [3.204, 8.633, 21.939], [8.167, 7.333, 12.034], [2.024, 7.59, 15.251], [3.492, 8.711, 18.126], [9.846, 8.716, 23.754], [5.689, 3.711, 20.626], [1.792, 1.638, 23.416], [2.973, 1.596, 21.753], [3.509, 6.301, 14.97], [4.917, 5.769, 20.879], [6.2, 3.666, 15.791], [4.021, 3.415, 21.905], [8.579, 1.453, 21.905], [0.484, 0.124, 19.901], [5.379, 2.281, 16.943], [6.703, 4.789, 22.65], [5.829, 10.482, 20.796], [1.105, 10.002, 12.667], [9.658, 7.066, 21.868], [7.105, 7.779, 23.681], [5.829, 6.653, 22.729], [3.326, 0.086, 17.687], [9.772, 10.208, 21.614], [1.397, 3.588, 21.616], [1.873, 8.684, 23.569], [6.816, 1.983, 21.035], [4.544, 6.84, 18.336], [0.518, 6.959, 23.329], [1.615, 6.848, 21.631], [4.602, 1.496, 19.99], [5.972, 7.42, 19.714], [9.711, 3.455, 17.982], [1.784, 5.063, 23.639], [10.248, 0.14, 14.016], [10.222, 8.616, 19.581], [6.634, 4.693, 13.362], [8.54, 5.148, 18.45], [5.033, 5.15, 15.489], [8.612, 5.276, 21.87], [2.289, 5.27, 19.659], [0.708, 3.36, 19.472], [1.948, 1.682, 19.978], [0.371, 7.393, 16.148], [2.916, 5.209, 21.93], [0.404, 3.421, 23.31], [2.741, 8.432, 19.999], [8.274, 8.576, 22.276], [9.788, 1.456, 23.598], [0.884, 6.904, 19.495], [9.873, 1.774, 20.212], [5.244, 9.255, 19.13], [7.272, 10.369, 22.273], [3.845, 1.942, 18.099], [9.808, 5.247, 23.65], [0.491, 0.321, 17.964], [5.289, 8.424, 21.492], [7.321, 6.902, 21.303], [7.498, 9.153, 20.233], [3.834, 6.799, 22.991], [4.2, 0.057, 22.177], [2.125, 5.095, 14.134], [10.104, 5.124, 20.096], [8.287, 3.267, 13.188], [7.679, 7.11, 18.619], [4.601, 3.931, 18.942], [0.58, 10.306, 23.203], [7.672, 9.103, 12.107], [3.61, 5.303, 18.383], [6.305, 0.67, 10.919], [10.14, 6.379, 17.855], [9.584, 2.926, 16.227], [2.813, 5.327, 16.78], [8.527, 9.865, 17.756], [9.602, 7.493, 13.181], [9.425, 1.172, 16.001], [10.264, 9.298, 15.889], [7.47, 2.933, 11.143], [6.774, 3.78, 9.429], [9.956, 4.338, 13.22], [1.771, 7.681, 17.865], [6.276, 2.149, 13.201], [1.393, 0.801, 14.971], [4.193, 7.746, 9.932], [2.067, 3.813, 16.205], [8.547, 8.632, 18.933]]}, "structure_after_r2SCAN": {"cell_angstrom": [10.5, 10.5, 29.0], "elements": "O O Si Si Si O O O Si O O Si O O Si O Si O Si Si O O O O O Si O Si O O O O Si O Si Si O O Si O O O O Si O O O O O O Si O O Si O O O O O O Si O Si O Si Si O O O Si Si O O O O O O O Hf O O Hf O Hf O Hf Hf O Hf O Hf Hf O O Hf O O O Hf O O O O O O Hf O O Hf O O Hf O O Hf O Hf O Hf O Hf Hf Hf O Hf O Hf O O O Hf O O O O O O O O O Hf O O Hf Al Al O O Al O O Al O O O Hg O O O O Hg Al Al", "tags": "1110001110011001101110100001111000000010001001111010111100111110101110002211112111212211122112112221222112211121111121111221221112121211221111121111111111111111111", "positions_angstrom": [[4.72, 2.5, 10.556], [0.074, 1.012, 9.916], [0.283, 5.882, 10.982], [5.177, 0.056, 6.985], [10.236, 8.836, 7.37], [8.065, 0.122, 8.684], [1.355, 2.709, 13.269], [2.453, -0.004, 10.709], [9.248, 10.439, 17.102], [1.141, 4.42, 7.764], [4.697, 5.555, 5.804], [0.772, 4.218, 13.213], [8.885, 1.454, 13.269], [2.021, 5.082, 5.399], [1.091, 3.98, 6.198], [0.183, 7.152, 11.941], [4.7, 8.198, 13.373], [6.965, 6.523, 6.947], [9.484, 10.325, 9.837], [3.477, 3.596, 10.633], [1.065, 6.276, 9.568], [5.476, 10.496, 8.548], [8.106, 6.958, 9.275], [4.266, 1.364, 6.585], [8.49, 2.088, 6.955], [3.159, 6.142, 5.93], [2.283, 10.496, 5.614], [6.602, 10.129, 9.675], [9.572, 6.704, 14.727], [8.339, 9.9, 10.875], [4.111, 4.5, 11.839], [9.384, 10.019, 6.575], [2.674, 8.983, 6.128], [4.204, 9.258, 6.705], [2.622, 1.268, 6.598], [8.585, 3.684, 6.611], [8.774, 4.814, 7.792], [2.877, 6.382, 7.517], [1.753, 1.156, 9.772], [6.706, 0.15, 6.378], [2.934, 7.616, 5.246], [1.292, 8.655, 6.959], [4.274, 7.82, 14.822], [8.154, 0.487, 7.106], [1.854, 2.555, 6.019], [6.337, 8.543, 9.933], [3.182, 4.67, 9.447], [5.97, 9.101, 12.978], [1.141, 4.689, 11.642], [9.471, 7.399, 7.178], [2.12, 1.78, 14.377], [7.084, 4.106, 6.02], [6.408, 5.641, 10.788], [5.952, 1.952, 11.537], [3.066, 0.861, 13.327], [4.842, 6.84, 12.458], [10.009, 3.853, 5.765], [5.543, 4.683, 8.168], [3.332, 8.892, 12.502], [9.223, 5.341, 10.739], [7.898, 6.295, 10.74], [6.515, 4.8, 17.293], [2.322, 10.253, 12.397], [2.164, 1.002, 8.158], [5.47, 5.366, 12.187], [2.068, 5.464, 8.58], [-0.008, 3.656, 15.731], [2.204, 2.564, 10.392], [2.722, 2.698, 15.555], [8.352, 6.4, 7.81], [6.032, 5.204, 6.694], [10.206, 9.215, 8.951], [8.546, 3.463, 22.283], [1.04, 10.324, 21.664], [1.474, 3.075, 18.103], [6.798, 4.673, 20.238], [8.895, 9.055, 13.454], [7.637, 3.27, 15.322], [2.483, 8.724, 22.112], [8.002, 7.322, 11.994], [1.734, 7.642, 15.651], [2.781, 8.789, 18.341], [9.125, 8.807, 23.927], [5.029, 3.829, 20.871], [1.071, 1.729, 23.589], [2.252, 1.687, 21.926], [3.019, 6.158, 15.218], [4.191, 5.883, 21.028], [5.688, 3.682, 15.981], [3.3, 3.506, 22.078], [7.857, 1.544, 22.078], [-0.238, 0.212, 20.106], [4.863, 2.341, 17.154], [5.981, 4.88, 22.823], [5.109, 10.545, 20.994], [0.779, 10.064, 12.698], [8.937, 7.157, 22.042], [6.383, 7.87, 23.854], [5.108, 6.744, 22.902], [2.751, 0.146, 17.764], [9.051, 10.298, 21.787], [0.676, 3.679, 21.789], [1.152, 8.775, 23.742], [6.081, 2.088, 21.236], [3.85, 6.91, 18.477], [-0.203, 7.05, 23.502], [0.894, 6.939, 21.804], [3.877, 1.505, 20.157], [5.281, 7.498, 19.889], [9.074, 3.557, 18.09], [1.063, 5.154, 23.812], [9.937, 0.152, 14.232], [9.502, 8.684, 19.745], [6.593, 4.764, 13.123], [7.873, 5.26, 18.596], [4.563, 4.944, 15.049], [7.89, 5.367, 22.044], [1.579, 5.311, 19.814], [0.035, 3.427, 19.658], [1.204, 1.761, 20.18], [-0.08, 7.407, 16.335], [2.194, 5.3, 22.103], [-0.317, 3.512, 23.483], [2.008, 8.562, 20.165], [7.553, 8.667, 22.449], [9.067, 1.547, 23.771], [0.139, 6.971, 19.713], [9.145, 1.87, 20.339], [4.535, 9.309, 19.295], [6.55, 10.46, 22.447], [3.288, 1.97, 18.282], [9.087, 5.338, 23.824], [-0.105, 0.304, 18.154], [4.567, 8.515, 21.665], [6.596, 7.003, 21.478], [6.798, 9.265, 20.356], [3.113, 6.89, 23.164], [3.478, 0.148, 22.35], [1.688, 5.194, 14.125], [9.404, 5.228, 20.234], [7.956, 3.211, 13.335], [6.996, 7.193, 18.79], [3.961, 3.985, 19.156], [-0.141, 10.397, 23.377], [7.576, 9.056, 12.337], [2.967, 5.355, 18.644], [6.07, 0.423, 10.962], [9.446, 6.476, 17.945], [9.078, 2.961, 16.39], [2.402, 5.185, 16.934], [7.924, 9.886, 17.799], [9.488, 7.387, 13.186], [9.024, 1.189, 16.096], [9.79, 9.319, 16.017], [7.377, 2.668, 11.038], [6.735, 3.646, 9.366], [9.652, 4.252, 13.202], [1.121, 7.614, 18.101], [6.019, 2.116, 13.094], [1.128, 0.751, 15.075], [4.35, 8.565, 10.59], [1.528, 3.691, 16.442], [7.846, 8.726, 19.062]]}, "run_times": ["melt and quench of 2 cells with the learned potential PET-MAD, 64 runs (163 atoms): 2,232 to 5,127 s each on 4 vCPUs (AMD EPYC, Intel Xeon).", "r²SCAN relaxation, 123 runs (163 atoms): 96 to 1,731 s each on 16 vCPUs (AMD EPYC, Intel Xeon).", "HSE06 single point, 3 runs (163 atoms): 412 to 767 s each on 16 vCPUs (AMD EPYC, Intel Xeon)."]}